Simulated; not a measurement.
{"formula": "CdZn2Te3", "space_group": "Cc", "property": "band gap under pressure", "method": {"name": "r²SCAN+rVV10, from cells of slightly less and more volume with the shape and atoms relaxed, at 0 K", "program": "dft", "known_error": "In our tests of r²SCAN on nine mostly stiff crystals without moments, the gap's dE/d ln V was on average 1.0 eV from the measured one and its dE/dP 7 meV per GPa, though a soft crystal's error per GPa can be many times that."}, "notes": ["The slopes leave out spin–orbit coupling, which can change them.", "The remaining notes are on the crystal's structure and ground state.", "The gap in r²SCAN+rVV10 is typically 20 to 30% too narrow, by our tests.", "With spin–orbit coupling a gap in r²SCAN+rVV10 is usually too narrow, so it needn't be nearer the real one than the gap without."], "structure": {"cell": {"a": 7.614, "b": 13.23, "c": 7.596, "beta": 109.18}, "sites": [["Cd", "4a", 0, 0.086, 0], ["Zn", "4a", 0.0006, 0.4169, 0.0019], ["Zn", "4a", 0.0008, 0.2542, 0.5026], ["Te", "4a", 0.1092, 0.4183, 0.3699], ["Te", "4a", 0.133, 0.2598, 0.8716], ["Te", "4a", 0.1357, 0.0927, 0.3904]], "relaxed_in": "r²SCAN+rVV10", "starting_structure": "a calculated one from the Alexandria database"}, "values": {"gap_slope_with_pressure_meV_per_GPa": 89.0, "gap_slope_with_log_volume_eV": -4.34, "least_direct_gap_slope_with_log_volume_eV": -4.34, "hydrostatic_bulk_modulus_GPa": 48.8}, "ground_state": {"method": "r²SCAN+rVV10", "program": "dft", "energy_above_hull_meV_per_atom": 5, "band_gap_eV": 1.56, "band_gap_with_spin_orbit_eV": 1.29, "magnetic_order": "none"}, "notes_on_the_results": {"notes": ["With 2% less and more volume (steps of 0.02 in ln V), and the shape and atoms relaxed, the pressure changes by +1.02 and −0.93 GPa, which is a bulk modulus of 48.8 GPa. Each 1% of volume changes a by 0.33%, b by 0.33% and c by 0.34%, and the angles too.", "The r²SCAN+rVV10 gap changes by +87 meV when squeezed and by −86 meV when stretched, so dE/d ln V is −4.34 eV and dE/dP is 89.0 meV per GPa.", "The gap stays direct, so the least direct gap has nearly the same slope."]}, "run_times": {"this_property": ["r²SCAN+rVV10 relaxation in a fixed cell, 7 runs (12 atoms, 5×5×5 k-mesh): from 17 s (1 step) to 73 s (4 steps) on 16 vCPUs, summing to 4.2 min.", "r²SCAN+rVV10 single point with band energies, 3 runs (12 atoms, 3×3×3 k-mesh, bands at 43 k-points): 12 to 13 s each on 16 vCPUs (AMD EPYC), summing to 37 s.", "Together these used 78 vCPU-minutes."]}}